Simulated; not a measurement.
{"formula": "Bi2MnF12", "space_group": "P1", "property": "magnetocrystalline anisotropy and orbital moments", "method": {"name": "r²SCAN with spin–orbit coupling, in the projected form, by second variation", "program": "dft", "known_error": "On insulators with first-row d³ or high-spin d⁵ ions in our tests, it missed the measured anisotropy by up to 0.35 meV per magnetic atom. On eight of those in the DFT code, second variation missed by up to 0.13 meV, which was half of that crystal's measured value, and gave the wrong sign for one with a tiny anisotropy. r²SCAN has no unique form for spins that can tilt. On 60 random magnets with small cells, in the DFT code but with older PAW data and coarser k-meshes, the spin–orbit part in its multicollinear form, which we trust less, differed from the projected form's by a median of 21%, and had the other sign for 6. In the projected form, second variation came within 10% of self-consistent runs for 56 of the 58 of those that had both."}, "notes": ["These values belong to the calculated collinear order, which may well not be the real one, and another order would have others.", "With so heavy an element, second variation can be a third off a self-consistent result.", "The anisotropy is for 0 K, and includes the dipolar energy. We haven't tested the orbital moments against measurements.", "An element's sites are numbered as they come in the structure.", "The remaining notes are on the crystal's structure and ground state.", "In our tests on five chlorides and bromides, the gap in r²SCAN with a U was up to 1.5 eV too narrow. We have tested no fluoride, whose gap may be several eV too narrow.", "r²SCAN+U can choose the wrong magnetic order, or give one to a crystal that really has none."], "caution": "Some of these results are doubtful; see the notes after them.", "structure": {"cell": {"a": 5.171, "b": 5.176, "c": 8.285, "alpha": 101.7, "beta": 97.57, "gamma": 108.77}, "sites": [["Bi", "1a", 0, 0, 0], ["Bi", "1a", 0.3809, -0.0401, 0.6522], ["Mn", "1a", 0.7003, 0.5283, 0.3178], ["F", "1a", 0.0134, 0.7588, 0.7196], ["F", "1a", 0.0876, 0.6926, 0.4176], ["F", "1a", 0.1988, 0.7416, 0.0536], ["F", "1a", 0.2312, 0.2201, 0.5634], ["F", "1a", 0.3335, 0.3553, 0.2193], ["F", "1a", 0.3668, 0.208, 0.8892], ["F", "1a", 0.5128, 0.7297, 0.7919], ["F", "1a", 0.6026, 0.7725, 0.4848], ["F", "1a", 0.6736, 0.2853, 0.4384], ["F", "1a", 0.754, 0.796, 0.1992], ["F", "1a", 0.7855, 0.313, 0.1558], ["F", "1a", 0.7799, 0.2187, 0.7466]], "relaxed_in": "r²SCAN+U (U = 1.7 eV on Mn)", "starting_structure": "a calculated one from the Open Quantum Materials Database"}, "values": {"anisotropy_constant_MJ_per_m3": 0.022, "anisotropy_energy_meV_per_magnetic_atom": 0.028, "easy_axis": "[−1 1 −0.01]", "hard_axis": "[−0.58 −0.46 1]", "direction_is_clear_of_the_known_error": false, "spin_magnetisation_T": 0.17, "orbital_moments_μB": {"spins along [−1 1 −0.01]": {"Mn": -0.02, "F9": 0.002}, "spins along [0.96 1 0.43]": {"Mn": -0.017, "F9": 0.003}}}, "ground_state": {"method": "r²SCAN+U", "program": "dft", "energy_above_hull_meV_per_atom": 28, "magnetic_order": "ferromagnetic", "kind_of_order_is_decided_in_this_method": false}, "notes_on_the_results": {"notes": ["Spin–orbit coupling is added to the collinear state by second variation. In r²SCAN the spin moments within atomic spheres are Mn 2.37, F9 0.08, F10 0.04, F11 0.04 μB. This calculation leaves out the U, so its moments and gap differ from the ground state's. Without spin–orbit coupling, and on a rough k-mesh, the gap is about 1.7 eV.", "The easiest direction comes out as [−1 1 −0.01]. Spins along [0.96 1 0.43] cost 0.0278 meV per magnetic atom more, and along [−0.58 −0.46 1], the hardest, 0.0805. The barrier between the first two is K = 0.0222 MJ/m³, to within about 0.0018 from the k-points and their smearing. K is less than semilocal functionals usually miss by in an insulator, so which direction is easier isn't settled.", "In meV per magnetic atom, the energy along [0.96 1 0.43] less that along [−1 1 −0.01] is made of +0.0205 from spin–orbit coupling in second variation and +0.0074 from the dipolar fields between the atoms (without a sample's shape). Half the change in each element's spin–orbit energy is Bi +0.0115, Mn +0.0164, F −0.0069. That splits what two elements cause together equally between them, and would add up to the first part if second order were exact.", "Orbital moments are means over a site's atoms, projected on orthogonalised (Löwdin) atomic orbitals, in second variation, and positive where parallel to the atom's spin.", "The anisotropy field 2|K|/M would be 0.320 T and the hardness 0.96, but no field, magnetic hardness or energy product is given as a value, since K's sign isn't settled.", "The dipolar part is summed over the spin density of the run without spin–orbit coupling. It leaves out each atom's field on itself, taking an atom to be all the points that lie nearest to it. With touching spheres as the atoms, it would be +0.0054 meV per magnetic atom, in place of +0.0074.", "In its projected form, r²SCAN sees the spin density only along the direction that is being tested, so a tilt of the spins away from that direction has no exchange field.", "The finest k-mesh has 480 points, with a smearing of 0.05 eV. The directions are compared by their free energies at that smearing. The PAW data and the cutoff, of 627 eV, are the defaults of the DFT code.", "The remaining notes are on the crystal's structure and ground state.", "The crystal's relaxation moved far from the starting structure.", "Learned potentials relaxed some other structures of this formula and put them higher, and DFT didn't calculate them, so one may still be lower.", "The magnetic order is undecided, since the lowest states are too close to rank with confidence.", "The gap depends on the order: in r²SCAN+U and on the same k-points, another state, with opposed spins and no net moment, has a gap that is 0.05 eV wider."]}, "run_times": {"this_property": ["r²SCAN single point (15 atoms, 60 k-points, spin-polarised): 60 s on 4 vCPUs (Intel Xeon).", "NumPy and SciPy, dipolar sum over the spin density: 13 s on 4 vCPUs (Intel Xeon).", "r²SCAN single point with force-theorem magnetic anisotropy, continued from the converged state (15 atoms, 60 k-points, 480-point k-mesh for the non-self-consistent bands, spin-polarised): 7.2 min on 4 vCPUs (Intel Xeon).", "Together these used 34 vCPU-minutes."]}}